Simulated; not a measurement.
{"formula": "Y5Ta2O12", "space_group": "C2/m", "property": "surface energy and work function", "of": {"face": "(0 0 1)", "terminations": ["2 O, with Y at 0.14 Å beneath it as cut", "Y, with 2 O at 0.44 Å beneath it as cut"]}, "method": {"name": "r²SCAN on a slab", "program": "dft", "known_error": "In our r²SCAN tests, work functions were 0.2 eV too low on average and up to 0.7 (37 faces of 16 crystals), and five elements' mean surface energies within 21% of measurement; compounds' are untested."}, "notes": ["The surface stress is rough: in our test on one face of a metal, it went from 0.8 to 1.9 N/m with the mesh and the thickness.", "The cut breaks 16.6 Y–O (2.26 to 2.41 Å) bonds per nm², for the two new faces together.", "The slab's two sides differ, so its energy and stress are their means, and any pair of numbers is in the order of the terminations.", "The slab is bare and stoichiometric. A learned potential (PET-OMat) chose its cut and starting positions, from which r²SCAN relaxed it, with its middle held. A reconstruction may have been missed, and no other thickness was tried.", "The values leave out spin–orbit coupling."], "values": {"mean_surface_energy_J_per_m2": 1.24, "work_function_eV": [2.65, 2.54], "mean_tensile_surface_stress_averaged_over_directions_N_per_m": -0.6, "outer_atoms_move_out_from_slab_middle_A": [{"O": -0.04}, {"Y": -0.14}]}, "structure": {"cell": {"a": 12.371, "b": 5.854, "c": 7.373, "beta": 107.43}, "sites": [["Y", "2a", 0, 0, 0], ["Y", "4i", 0.3014, 0, 0.1366], ["Y", "4i", 0.3082, 0, 0.6746], ["Ta", "4h", 0, 0.2424, 0.5], ["O", "4i", 0.0008, 0, 0.3068], ["O", "4i", 0.499, 0, 0.6946], ["O", "8j", 0.1542, 0.2504, 0.0741], ["O", "8j", 0.1649, 0.2656, 0.5845]], "relaxed_in": "r²SCAN", "starting_structure": "a calculated one from the Alexandria database", "slab": {"atoms": 38, "thickness_A": 14.1, "surface_cell": {"a": 5.85, "b": 6.84, "gamma": 115.3}}}, "ground_state": {"method": "r²SCAN", "program": "dft", "energy_above_hull_meV_per_atom": 37, "magnetic_order": "none"}, "run_times": {"this_property": ["The learned potential PET-OMat, first guess at the structure, which DFT may not use (19 atoms): 14 s on 4 vCPUs (Intel Xeon).", "The learned potential PET-OMat, screening and relaxations of candidate slabs, 4 runs: from 85 s (at most 112 atoms, 1 face) to 5.1 min (at most 112 atoms, 14 faces) on 16 vCPUs, summing to 12 min.", "r²SCAN relaxation in a fixed cell, 3 runs (cell with vacuum): from 32 s (38 atoms, 35 k-points, 6 steps) to 2.9 min (76 atoms, 24 k-points, 10 steps) on 16 vCPUs (AMD EPYC), summing to 4.8 min.", "r²SCAN single point, 6 runs: from 37 s (19 atoms, 10×10×10 k-mesh) to 1.8 min (76 atoms, 40 k-points, cell with vacuum) on 16 vCPUs (AMD EPYC), summing to 6.3 min.", "r²SCAN single point with band energies (76 atoms, 40 k-points, bands at 17 k-points, cell with vacuum): 2.1 min on 16 vCPUs (AMD EPYC).", "Together these used 6.8 vCPU-hours.", "These runs were for 3 cuts of its faces together."]}}